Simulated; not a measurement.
{"layers_of": "acac", "formula": "C5H7O2", "series": "Only the coverage changes.", "abbreviations": {"acac": "acetylacetonate, C5H7O2"}, "face": "Mo(111)", "about": "Part of a network of reactions for the thermal atomic layer deposition of Mo on itself. The slab was cut from the crystal at rev-vdW-DF2's lattice (a = 3.149 Å), and is 9.7 Å thick, with its lowest 50% of atoms held. In rev-vdW-DF2 its surface energy is 8% above that of the lowest face that was tried, (110). In rev-vdW-DF2's tests of this slab with Cl, CO and an adatom, a finer k-mesh than the energies' moved an energy of adsorption by up to 0.03 eV (1.5%), a wider cell (where the site was the same) by 0.010 eV (0.6%), and more held layers by 0.06 eV (3.7%), where the percentages are of those energies' mean size.", "method": "Plane-wave PAW DFT in our DFT code. rev-vdW-DF2 made the structures and vibrations, from starts that learned potentials proposed, and r²SCAN+rVV10, optB88-vdW and RPBE are single points on those structures. optB88-vdW is close kin to rev-vdW-DF2, so their agreement shows little. RPBE has no dispersion, so it binds large fragments too weakly, to the slab and to each other. A star marks what is adsorbed. Energies are electronic, with no zero-point energy unless they say so. PET-MAD ran with D3 dispersion. The slab is Mo108, with its lowest 54 atoms held, in a cell of 1.55 nm² by 30 Å, with a dipole correction. Its k-mesh is 2×2 shifted for structures and 2×2 shifted for energies, which are extrapolated from a Gaussian smearing of 0.2 eV. Each energy had a search for lower electronic states. rev-vdW-DF2's also tested for a magnet, and the other methods have spin only where it found one. Each layer is the lowest that was found with every copy whole and touching the slab, and with no atom of the slab over about 1.8 Å from its site. It has to repeat with the cell, so an order that doesn't fit is missed. Copies may not come within bonding distance, of about 1.25 single bonds, except by metal, Si or B atoms, or as bare P. Nothing here tests a layer against breaking up, or against a compound of the film. The cell holds only a few copies, and some counts can't pack evenly in it. So where the binding jumps, and by how much, depends on the cell as well as on the ligand. ", "known_errors": ["Against 9 binding energies of H, O and small molecules on Ru, Rh and Ir, derived from measurements, the mean absolute error was 0.33 eV (29% of the mean size) in rev-vdW-DF2, 0.49 (43%) in r²SCAN+rVV10, 0.33 (29%) in optB88-vdW and 0.29 (25%) in RPBE. In rev-vdW-DF2, all of them were too strong. RPBE's error is mostly that of NH₃ and two alkanes, which it binds too weakly or not at all. In rev-vdW-DF2, 7 differences between them of over 0.2 eV (0.61 on average) were 25% off, and 100% had the right sign. So rev-vdW-DF2 missed our pass mark (0.2 eV and 25%, with differences under 50% off and 85% right in sign). Trends between faces are barely tested. No measured case had a halogen, a precursor or a large ligand, or was on Mo or a compound.", "Against the 7 densest layers seen in vacuum on Ru and Rh, the mean absolute error was 0.10 of a layer (17% of the mean size) in rev-vdW-DF2, 0.14 (23%) in r²SCAN+rVV10, 0.10 (17%) in optB88-vdW and 0.08 (14%) in RPBE. Ours end where one more molecule binds by under 30 kT, partly at assumed temperatures, and Cl's and Br's were 56% and 31% too dense in rev-vdW-DF2, though slow sticking may limit the measured ones. Against 2 measured falls of binding with coverage on Ru, the mean absolute error was 0.18 eV (41% of the mean size) in rev-vdW-DF2, 0.15 (34%) in r²SCAN+rVV10, 0.18 (40%) in optB88-vdW and 0.07 (16%) in RPBE. So rev-vdW-DF2 met our pass mark (20% in the layers, and 0.2 eV and 50% in the falls). No measured case was of a large ligand, or on Mo or a compound.", "For 42 random fragments and faces, a search twice as long from another seed differed by 0.010 eV a copy on average over 216 counts (4% of their mean change with coverage), and 0.24 at worst, where no atom of the slab had moved by over 0.8 Å. Where one had, it was 0.037 eV a copy on average over 69 counts (11% of their mean change with coverage), and 0.23 at worst.", "In 54 random cases with no spin in the narrower cells, VASP's r²SCAN+rVV10 gave the changes in a copy's mean energy with coverage within 0.011 eV of this program's on average (2.4% of their mean size), and 0.05 eV at worst."], "search": "At each count the learned potential PET-MAD began 80 to 128 relaxations, of ordered and random arrangements and of changes to the lowest. Another learned potential also ranked the lowest, with short anneals. DFT relaxed up to 5 of each count, and a lower one may exist.", "reaction": "5 CH4(g) + 2 H2O(g) → acac* + 8.5 H2(g)", "how_to_read": "A further copy's energy is the mean for those added since the row before. Structures have z from the clean slab's highest atom, and leave out H. Distances between copies leave out H.", "clean_face_in_rev-vdW-DF2": {"sides_Å": [[13.36, 0.0], [-6.68, 11.57]], "repeats_of_its_smallest_cell": 9, "work_function_eV": 4.27, "highest_atoms_Å": "Mo 0.00 2.57 -1.44; Mo -2.23 6.43 -1.44; Mo -4.45 10.28 -1.44; Mo 4.45 2.57 -1.44; Mo 2.23 6.43 -1.44; Mo 0.00 10.28 -1.44; Mo 8.91 2.57 -1.44; Mo 6.68 6.43 -1.44; Mo 4.45 10.28 -1.44; Mo 2.23 1.29 -0.72; Mo 0.00 5.14 -0.72; Mo -2.23 9.00 -0.72; Mo 6.68 1.28 -0.72; Mo 4.45 5.14 -0.72; Mo 2.23 9.00 -0.72; Mo 11.13 1.28 -0.72; Mo 8.91 5.14 -0.72; Mo 6.68 9.00 -0.72; Mo 0.00 0.00 0.00; Mo -2.22 3.85 0.00; Mo -4.45 7.71 0.00; Mo 4.46 0.00 0.00; Mo 2.23 3.85 0.00; Mo 0.00 7.71 0.00; Mo 8.91 0.00 0.00; Mo 6.68 3.85 0.00; Mo 4.46 7.71 0.00"}, "layers": [{"copies": 1, "per_nm²": 0.6, "each_further_copy_eV": {"rev-vdW-DF2": 2.29, "r²SCAN+rVV10": 2.64, "optB88-vdW": 2.17, "RPBE": 4.77, "range": "2.60 eV, 88% of their mean size (0.47 eV without RPBE)", "signs": "agree"}, "in_rev-vdW-DF2": {"copies_by_their_bonds": {"C to 1 Mo; C to 2 Mo (×2); O to 2 Mo (×2)": 1}, "bonds_to_the_slab_Å": {"C–Mo": "2.31 to 2.62", "O–Mo": "2.12 to 2.20"}, "mean_bader_charge_e": -1.65, "work_function_eV": 4.0, "largest_move_of_a_slab_atom_Å": 0.18, "structure_Å": "C -2.94 2.19 2.80; C -1.84 2.13 1.78; O -1.60 0.82 1.32; C -0.68 2.96 1.74; C -0.53 4.38 1.79; C -1.14 5.31 2.81; O 0.72 4.84 1.32"}}, {"copies": 2, "per_nm²": 1.3, "each_further_copy_eV": {"rev-vdW-DF2": 2.24, "r²SCAN+rVV10": 2.53, "optB88-vdW": 2.14, "RPBE": 5.09, "range": "2.95 eV, 98% of their mean size (0.39 eV without RPBE)", "signs": "agree"}, "mean_of_all_copies_eV": {"rev-vdW-DF2": 2.26, "r²SCAN+rVV10": 2.59, "optB88-vdW": 2.15, "RPBE": 4.93}, "in_rev-vdW-DF2": {"copies_by_their_bonds": {"C to 1 Mo (×4); H to 1 Mo (×2); O to 2 Mo (×2)": 2}, "bonds_to_the_slab_Å": {"C–Mo": "2.30 to 2.56", "H–Mo": "2.08 to 2.13", "O–Mo": "2.14 to 2.17"}, "to_the_nearest_other_copy_Å": "3.76", "mean_bader_charge_e": -1.62, "work_function_eV": 3.41, "largest_move_of_a_slab_atom_Å": 0.17, "structure_Å": "C 6.07 4.74 2.41; C 4.99 3.92 1.77; O 3.89 4.64 1.33; C 4.94 2.53 1.97; C 3.88 1.60 1.69; C 3.80 0.35 2.52; O 2.61 2.09 1.32; C 1.95 10.68 2.46; C 3.15 10.14 1.74; O 3.01 8.82 1.31; C 4.43 10.69 2.01; C 5.73 10.16 1.74; C 6.92 10.71 2.47; O 5.88 8.82 1.33"}}, {"copies": 3, "per_nm²": 1.9, "each_further_copy_eV": {"rev-vdW-DF2": 2.04, "r²SCAN+rVV10": 2.33, "optB88-vdW": 1.91, "RPBE": 4.81, "range": "2.90 eV, 105% of their mean size (0.42 eV without RPBE)", "signs": "agree"}, "mean_of_all_copies_eV": {"rev-vdW-DF2": 2.19, "r²SCAN+rVV10": 2.5, "optB88-vdW": 2.07, "RPBE": 4.89}, "in_rev-vdW-DF2": {"copies_by_their_bonds": {"C to 1 Mo (×4); H to 1 Mo (×2); O to 2 Mo (×2)": 3}, "bonds_to_the_slab_Å": {"C–Mo": "2.27 to 2.56", "H–Mo": "2.09 to 2.12", "O–Mo": "2.14 to 2.17"}, "to_the_nearest_other_copy_Å": "3.89 to 3.90", "mean_bader_charge_e": -1.65, "work_function_eV": 3.16, "largest_move_of_a_slab_atom_Å": 0.17, "structure_Å": "C 6.07 4.73 2.42; C 4.99 3.91 1.77; O 3.90 4.63 1.32; C 4.93 2.52 1.99; C 3.86 1.60 1.71; C 3.78 0.33 2.53; O 2.59 2.09 1.33; C -1.15 3.94 2.41; C -1.32 5.29 1.77; O -0.15 5.88 1.32; C -2.50 6.03 1.98; C -2.77 7.42 1.70; C -3.83 8.11 2.53; O -1.71 8.27 1.33; C 1.76 10.59 2.41; C 3.02 10.07 1.77; O 2.94 8.76 1.33; C 4.25 10.71 1.99; C 5.59 10.26 1.70; C 6.72 10.82 2.52; O 5.80 8.91 1.33"}}, {"copies": 4, "per_nm²": 2.6, "each_further_copy_eV": {"rev-vdW-DF2": 3.22, "r²SCAN+rVV10": 3.67, "optB88-vdW": 2.82, "RPBE": 6.26, "range": "3.44 eV, 86% of their mean size (0.85 eV without RPBE)", "signs": "agree"}, "mean_of_all_copies_eV": {"rev-vdW-DF2": 2.45, "r²SCAN+rVV10": 2.79, "optB88-vdW": 2.26, "RPBE": 5.23}, "in_rev-vdW-DF2": {"copies_by_their_bonds": {"C to 1 Mo (×4); H to 1 Mo; O to 2 Mo (×2)": 1, "C to 2 Mo; O to 2 Mo (×2)": 1, "C to 1 Mo (×4); H to 1 Mo (×2); O to 2 Mo (×2)": 1, "C to 1 Mo (×2); O to 1 Mo; O to 2 Mo": 1}, "bonds_to_the_slab_Å": {"C–Mo": "2.26 to 2.68", "H–Mo": "2.10 to 2.11", "O–Mo": "2.03 to 2.24"}, "to_the_nearest_other_copy_Å": "2.84 to 3.09", "mean_bader_charge_e": -1.47, "work_function_eV": 3.24, "largest_move_of_a_slab_atom_Å": 0.27, "structure_Å": "C 5.38 7.73 2.42; C 5.22 9.08 1.78; O 6.40 9.62 1.30; C 4.08 9.86 2.00; C 3.83 11.25 1.73; C 2.85 11.97 2.63; O 4.88 12.10 1.34; C 6.12 0.38 2.85; C 5.66 1.44 1.85; O 6.81 2.10 1.31; C 4.67 2.34 2.41; C 4.46 3.68 2.23; C 3.39 4.43 2.96; O 5.17 4.47 1.37; C -3.33 3.96 2.42; C -3.13 5.30 1.77; O -4.30 5.89 1.32; C -1.95 6.03 1.98; C -1.66 7.41 1.68; C -0.62 8.13 2.50; O -2.71 8.24 1.27; C -0.02 2.54 2.43; C 0.94 1.57 1.80; O 2.06 2.17 1.28; C 1.08 0.28 2.41; C 2.20 -0.58 2.46; C 2.10 -1.84 3.28; O 3.33 -0.37 1.87"}}, {"copies": 5, "per_nm²": 3.2, "each_further_copy_eV": {"rev-vdW-DF2": 3.84, "r²SCAN+rVV10": 4.27, "optB88-vdW": 3.56, "RPBE": 6.82, "range": "3.26 eV, 71% of their mean size (0.71 eV without RPBE)", "signs": "agree"}, "mean_of_all_copies_eV": {"rev-vdW-DF2": 2.73, "r²SCAN+rVV10": 3.09, "optB88-vdW": 2.52, "RPBE": 5.55}, "in_rev-vdW-DF2": {"copies_by_their_bonds": {"C to 1 Mo; C to 2 Mo; O to 1 Mo; O to 2 Mo": 1, "C to 1 Mo (×2); C to 2 Mo; O to 2 Mo; O to 4 Mo": 1, "O to 1 Mo; O to 2 Mo": 1, "C to 1 Mo (×3); H to 1 Mo; O to 2 Mo (×2)": 1, "C to 1 Mo (×3); O to 2 Mo (×2)": 1}, "bonds_to_the_slab_Å": {"C–Mo": "2.24 to 2.69", "H–Mo": "2.07", "O–Mo": "2.00 to 2.30"}, "to_the_nearest_other_copy_Å": "2.73 to 2.95", "mean_bader_charge_e": -1.41, "work_function_eV": 2.99, "largest_move_of_a_slab_atom_Å": 0.27, "structure_Å": "C 2.42 -1.60 3.60; C 2.40 -0.48 2.60; O 3.51 -0.27 1.94; C 1.24 0.29 2.45; C 1.06 1.53 1.75; C 0.10 2.49 2.41; O 2.22 2.14 1.28; C 1.87 7.53 2.95; C 1.52 6.81 1.65; O 2.17 7.42 0.52; C 1.94 5.38 1.76; C 3.34 5.05 1.78; C 3.85 4.07 2.81; O 4.31 5.93 1.33; C 6.37 0.52 3.23; C 6.67 1.89 2.74; O 6.57 2.09 1.45; C 6.99 2.93 3.61; C 7.10 4.28 3.24; C 7.41 5.32 4.29; O 6.91 4.72 2.05; C -2.94 4.14 2.48; C -2.86 5.41 1.68; O -4.11 5.90 1.29; C -1.82 6.35 1.99; C -1.80 7.74 1.74; C -0.93 8.68 2.54; O -2.92 8.41 1.26; C 5.87 8.01 2.84; C 5.47 9.10 1.86; O 6.59 9.66 1.28; C 4.29 9.82 2.03; C 3.94 11.18 1.67; C 2.95 11.87 2.60; O 4.96 12.08 1.31"}}, {"copies": 6, "per_nm²": 3.9, "each_further_copy_eV": {"rev-vdW-DF2": 5.22, "r²SCAN+rVV10": 5.58, "optB88-vdW": 4.5, "RPBE": 7.34, "range": "2.84 eV, 50% of their mean size (1.08 eV without RPBE)", "signs": "agree"}, "mean_of_all_copies_eV": {"rev-vdW-DF2": 3.14, "r²SCAN+rVV10": 3.51, "optB88-vdW": 2.85, "RPBE": 5.85}, "in_rev-vdW-DF2": {"copies_by_their_bonds": {"O to 1 Mo; O to 2 Mo": 4, "C to 1 Mo (×2); O to 2 Mo (×2)": 1, "C to 1 Mo; O to 2 Mo (×2)": 1}, "bonds_to_the_slab_Å": {"C–Mo": "2.30 to 2.48", "O–Mo": "2.07 to 2.28"}, "to_the_nearest_other_copy_Å": "2.74 to 2.89", "mean_bader_charge_e": -1.11, "work_function_eV": 2.67, "largest_move_of_a_slab_atom_Å": 0.22, "structure_Å": "C 3.29 7.55 4.55; C 4.17 7.79 3.35; O 3.67 7.54 2.18; C 5.48 8.24 3.58; C 6.39 8.58 2.59; C 7.76 9.08 2.84; O 6.06 8.49 1.33; C 1.13 3.80 4.54; C 2.04 3.99 3.35; O 1.56 3.69 2.19; C 3.35 4.42 3.59; C 4.27 4.71 2.60; C 5.68 5.15 2.82; O 3.92 4.62 1.34; C -1.60 -0.10 4.38; C -0.60 0.12 3.27; O -0.94 -0.22 2.07; C 0.67 0.62 3.61; C 1.69 0.89 2.71; C 3.06 1.25 3.13; O 1.52 0.78 1.42; C 2.38 10.35 2.95; C 1.07 9.81 2.46; O 1.02 9.24 1.29; C -0.04 9.93 3.31; C -1.39 10.08 3.03; C -2.36 9.95 4.19; O -1.89 10.41 1.87; C 0.34 6.59 2.69; C -0.85 6.23 1.83; O -0.75 4.97 1.29; C -2.05 6.89 1.96; C -3.43 6.42 1.76; C -4.13 6.34 3.13; O -3.56 5.10 1.20; C 11.05 2.82 2.82; C 9.87 2.20 2.12; O 10.19 1.17 1.29; C 8.59 2.62 2.34; C 7.31 2.13 1.82; C 6.28 2.01 2.94; O 7.37 0.82 1.22"}}, {"copies": 7, "per_nm²": 4.5, "each_further_copy_eV": {"rev-vdW-DF2": 7.97, "r²SCAN+rVV10": 8.45, "optB88-vdW": 7.85, "RPBE": 11.18, "range": "3.33 eV, 38% of their mean size (0.60 eV without RPBE)", "signs": "agree"}, "mean_of_all_copies_eV": {"rev-vdW-DF2": 3.83, "r²SCAN+rVV10": 4.21, "optB88-vdW": 3.56, "RPBE": 6.61}, "in_rev-vdW-DF2": {"copies_by_their_bonds": {"O to 1 Mo; O to 2 Mo": 3, "C to 1 Mo; C to 2 Mo; O to 2 Mo (×2)": 1, "O to 1 Mo": 1, "C to 1 Mo (×2); C to 2 Mo; O to 2 Mo (×2)": 1, "C to 1 Mo (×3); O to 2 Mo (×2)": 1}, "bonds_to_the_slab_Å": {"C–Mo": "2.22 to 2.68", "O–Mo": "2.04 to 2.43"}, "to_the_nearest_other_copy_Å": "2.48 to 2.89", "mean_bader_charge_e": -1.08, "work_function_eV": 3.63, "largest_move_of_a_slab_atom_Å": 0.34, "structure_Å": "C -0.83 10.77 4.26; C -1.48 9.96 3.16; O -1.61 10.39 1.98; C -1.89 8.65 3.48; C -2.55 7.83 2.59; C -2.81 6.42 2.89; O -2.98 8.27 1.43; C 9.22 3.89 3.70; C 8.38 3.52 2.52; O 8.29 4.37 1.45; C 7.58 2.44 2.56; C 6.44 2.34 1.64; C 5.33 3.19 2.24; O 6.09 1.00 1.36; C 8.18 8.39 4.04; C 7.64 7.24 3.23; O 7.77 7.26 1.93; C 7.05 6.16 3.86; C 6.77 6.05 5.27; C 6.38 4.67 5.79; O 6.82 6.99 6.09; C 3.50 12.48 3.09; C 3.96 11.87 1.80; O 5.12 12.47 1.30; C 3.85 10.48 1.57; C 2.63 9.78 1.58; C 1.42 10.24 2.31; O 2.67 8.45 1.20; C -3.45 12.01 3.31; C -3.90 12.04 1.87; O -3.47 13.15 1.15; C -5.39 11.96 1.80; C -6.20 10.83 2.20; C -6.95 10.90 3.49; O -6.42 9.80 1.40; C 4.61 7.80 3.31; C 4.22 6.46 2.77; O 4.37 6.23 1.50; C 3.66 5.52 3.65; C 2.86 4.43 3.33; C 2.49 3.52 4.47; O 2.43 4.14 2.15; C 1.03 7.26 3.47; C 0.33 6.13 2.79; O 0.12 6.20 1.50; C -0.07 5.06 3.58; C -0.75 3.90 3.22; C -0.88 2.86 4.31; O -1.27 3.68 2.06"}}], "denser_layers": "The search stopped once further copies bound over 3.5 eV more weakly than a lone one on PET-MAD. Beyond 6 in the cell further copies bind over 3.5 eV more weakly than a lone one in rev-vdW-DF2, so those rows are forced packings. A real layer may saturate well before that.", "unevenness": "In rev-vdW-DF2 these counts lie above patches of a thinner and a denser layer: 2 (0.15 eV a cell). Either the copies gather into islands, or the cell or the search missed a lower arrangement.", "whether_the_methods_agree_on_further_copies": {"margin_eV": 0.05, "on_each_member's_sign": {"agree": 7, "disagree": 0}, "on_each_pair's_order": {"agree": 19, "disagree": 1, "too_close_to_tell": 1}}, "run_times": ["a search for a fragment's layers with the learned potential PET-MAD (206 atoms): 8,581 s on 16 vCPUs (Intel Xeon).", "anneals by molecular dynamics, and relaxations with a learned potential, and not DFT, 7 runs (122 to 206 atoms): 35 to 86 s each on one shared H100.", "relaxations with a learned potential, and not DFT, 7 runs (122 to 206 atoms): 1 to 5 s each on one shared H100.", "rev-vdW-DF2 relaxation of a slab in our DFT code, 31 runs (108 to 206 atoms): 103 to 1,802 s each on 16 vCPUs (AMD EPYC, Intel Xeon).", "rev-vdW-DF2 single point on a slab in our DFT code, with a search for lower electronic states, 9 runs (108 to 206 atoms): 114 to 2,670 s each on 16 vCPUs (AMD EPYC, Intel Xeon).", "r²SCAN+rVV10 single point on a slab in our DFT code, with a search for lower electronic states, 8 runs (108 to 206 atoms): 333 to 1,401 s each on 16 vCPUs (AMD EPYC, Intel Xeon).", "optB88-vdW single point on a slab in our DFT code, with a search for lower electronic states, 8 runs (108 to 206 atoms): 95 to 244 s each on 16 vCPUs (AMD EPYC, Intel Xeon).", "RPBE single point on a slab in our DFT code, with a search for lower electronic states, 8 runs (108 to 206 atoms): 93 to 340 s each on 16 vCPUs (AMD EPYC, Intel Xeon)."]}